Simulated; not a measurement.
{"formula": "KTlMg2F6", "space_group": "P4/mmm", "property": "band gap under pressure", "method": {"name": "r²SCAN, from cells of slightly less and more volume with the shape and atoms relaxed, at 0 K", "program": "dft", "known_error": "In our tests of r²SCAN on nine mostly stiff crystals without moments, the gap's dE/d ln V was on average 1.0 eV from the measured one and its dE/dP 7 meV per GPa, though a soft crystal's error per GPa can be many times that."}, "notes": ["The slopes leave out spin–orbit coupling, which can change them.", "The remaining notes are on the crystal's structure and ground state.", "Without spin–orbit coupling, the gap in r²SCAN of a halide of Tl or Pb is typically about 10% too narrow.", "With spin–orbit coupling a gap in r²SCAN is usually too narrow, so it needn't be nearer the real one than the gap without."], "caution": "Some of these results are doubtful; see the notes after them.", "values": {"gap_slope_with_pressure_meV_per_GPa": -9.3, "gap_slope_with_log_volume_eV": 0.74, "least_direct_gap_slope_with_log_volume_eV": 0.71, "hydrostatic_bulk_modulus_GPa": 79.0}, "structure": {"cell": {"a": 4.03, "c": 8.068}, "sites": [["K", "1a", 0, 0, 0], ["Tl", "1b", 0, 0, 0.5], ["Mg", "2h", 0.5, 0.5, 0.2462], ["F", "1c", 0.5, 0.5, 0], ["F", "1d", 0.5, 0.5, 0.5], ["F", "4i", 0, 0.5, 0.2416]], "relaxed_in": "r²SCAN", "starting_structure": "a calculated one, made by putting other elements into a structure from the Materials Project or the Crystallography Open Database and relaxing it with the learned potential PET-OMat"}, "ground_state": {"method": "r²SCAN", "program": "dft", "energy_above_hull_meV_per_atom": 0, "band_gap_eV": 5.19, "band_gap_with_spin_orbit_eV": 4.86, "magnetic_order": "none"}, "notes_on_the_results": {"notes": ["With 2% less and more volume (steps of 0.02 in ln V), and the shape and atoms relaxed, the pressure changes by +1.65 and −1.51 GPa, which is a bulk modulus of 79.0 GPa. Each 1% of volume changes a by 0.33% and c by 0.34%.", "The r²SCAN gap changes by −15 meV when squeezed and by +14 meV when stretched, so dE/d ln V is 0.74 eV and dE/dP is −9.3 meV per GPa.", "The least direct gap changes by −14 meV when squeezed and by +14 meV when stretched, so its dE/d ln V is 0.71 eV and its dE/dP is −9.0 meV per GPa.", "A slope of under 1 eV in the volume is within the method's error, so even its sign is unsure."]}, "run_times": {"this_property": ["r²SCAN relaxation in a fixed cell, 5 runs (10 atoms, 294 k-points): from 15 s (1 step) to 30 s (4 steps) on 4 vCPUs (Intel Xeon), summing to 1.7 min.", "r²SCAN single point with band energies, 3 runs (10 atoms, 64 k-points): from 10 s (bands at 26 k-points) to 12 s (bands at 44 k-points) on 4 vCPUs (Intel Xeon), summing to 34 s.", "Together these used 9.1 vCPU-minutes."]}}